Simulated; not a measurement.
{"formula": "Hf6IrBi2", "space_group": "P-62m", "property": "plasma frequency and Fermi velocity", "method": {"name": "r²SCAN", "program": "The DFT code and BoltzTraP2 26.3.1", "known_error": "In our tests on 28 metals, its plasma frequencies missed the measured ones by 13% in the median and were mostly too high, most of all in the magnets Fe and FeSn, at 1.7 and 2.6 times the measured."}, "notes": ["BoltzTraP2 interpolated the bands from 120 irreducible k-points. The sums over the Fermi surface are at 300 K, without spin–orbit coupling. The plasma frequency is Drude's, unscreened. All electrons are taken to have one mean free path λ, which isn't calculated. Correlations that make electrons heavier are left out."], "values": {"plasma_frequency_eV": 3.48, "rms_fermi_velocity_1e5_m_per_s": 4.5, "resistivity_times_mean_free_path_1e-16_ohm_m2": 18.5, "lowest_plasma_frequency_eV": 1.88, "highest_plasma_frequency_eV": 5.4, "resistivity_times_mean_free_path_along_best_axis_1e-16_ohm_m2": 7.77, "resistivity_times_mean_free_path_along_worst_axis_1e-16_ohm_m2": 60.6}, "structure": {"cell": {"a": 7.893, "c": 3.648}, "sites": [["Hf", "3f", 0.3936, 0, 0], ["Hf", "3g", 0.7546, 0, 0.5], ["Ir", "1a", 0, 0, 0], ["Bi", "2d", "1/3", "2/3", 0.5]], "relaxed_in": "r²SCAN", "starting_structure": "a calculated one from the Open Quantum Materials Database"}, "ground_state": {"method": "r²SCAN", "program": "dft", "energy_above_hull_meV_per_atom": 0, "magnetic_order": "none"}, "notes_on_the_results": {"notes": ["The plasma frequency is 1.88 eV in the ab plane and 5.40 along c, with a root mean square of 3.48. On their own k-mesh, these sums have 0.50 states per eV and atom at the Fermi level.", "The resistivity times λ is 60.6 × 10⁻¹⁶ Ω m² in the ab plane and 7.77 along c, with a harmonic mean of 18.5."]}, "run_times": {"this_property": ["r²SCAN single point with band energies (9 atoms, 275 k-points, bands at 49 k-points): 29 s on 4 vCPUs (AMD EPYC).", "r²SCAN single point with band energies, 2 runs (9 atoms, 275 k-points): 15 s (bands at 120 k-points) and 38 s (bands at 320 k-points) on 16 vCPUs (AMD EPYC).", "BoltzTraP2, band interpolation and Boltzmann transport, 2 runs (9 atoms, 8 bands): 3 s (49 irreducible k-points) and 3 s (120 irreducible k-points) on 4 vCPUs (AMD EPYC).", "Together these used 16 vCPU-minutes."]}}